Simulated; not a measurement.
{"title": "Cd in place of In, by its depth in InP(001)-2×4 with mixed dimers", "sort": "surface segregation", "process": "epitaxy on InP from the vapour, or its doping, pretreatment or contamination", "equation": "Cd (deep) + In (shallow) → Cd (shallow) + In (deep)", "surface": "InP(001)-2×4 with mixed dimers: one In–P dimer on a whole layer of paired In atoms. It is clean.", "series": [{"series": "surface segregation, as the dopant changes (its sublattice: cation sites; crystal: InP; face: (001)-2×4 with mixed dimers; cover: none)", "what_changes": "the dopant", "here": "Cd"}, {"series": "surface segregation, as the face changes (dopant: Cd; its sublattice: cation sites; crystal: InP; cover: none)", "what_changes": "the face", "here": "(001)-2×4 with mixed dimers"}], "method": {"slab": "The slab has 11 atomic layers, and was built at the bulk's r²SCAN+rVV10 lattice constants. Its lowest two layers are held, as is the underside's ending of H on three dangling bonds in four. The top's reconstruction and cover were chosen, and weren't tested against others. The dopant was relaxed from the lattice's sites. No other form, such as an interstitial, was searched for. For this record DFT relaxed all but the 56 held atoms of the slab's 188 (CdIn₈₁P₈₂H₂₄), in a periodic cell of 16.65 by 16.65 Å at 90° (2.77 nm²) that is 27.5 Å high.", "dft": "Plane-wave PAW DFT in our DFT code, with a cutoff of 510 eV (around which the plane waves fade out), the single k-point (0.25, 0.25), Gaussian smearing of 0.02 eV and a dipole correction. Structures were converged on r²SCAN+rVV10's own forces, to 0.03 eV/Å unless a doubt says otherwise, by our optimiser, in which a learned potential only chooses the next point. Each energy is then a single point with a search for lower electronic states, magnetic ones included. The values in HSE06-D3(BJ), rev-vdW-DF2 and RPBE are such single points on r²SCAN+rVV10's structures, and not those methods' own minima or saddles. RPBE has no dispersion term, so can put a state that dispersion binds, as it does a large adsorbed molecule, far too high.", "search": "Each slab was relaxed by DFT from the built lattice, with no search for rebuilt forms, so a lower form may exist.", "warnings": "The optimiser's points go through the program's interface for dynamics, which can warn of a trajectory's energy whenever the search jumps to an unrelated structure. A real change of electronic state at a given structure shows against its single point, and is then listed as a doubt."}, "known_errors": ["This sort of step missed our check against measurements. Against 6 measured segregation enthalpies on Si(001) and Ge(001), r²SCAN+rVV10 was off by 0.29 eV on average (53% of their mean size), and too low in 4. On the same structures the error was 0.30 eV (53%) in HSE06-D3(BJ), 0.26 eV (47%) in rev-vdW-DF2, 0.28 eV (51%) in RPBE. Of 9 differences over 0.3 eV between those cases, r²SCAN+rVV10 had the right sign in 8, and was off by 0.39 eV (72%) on average. The references are all one laboratory's, from growth that may not have reached equilibrium, and no compound was checked.", "On our structures, mostly of non-metals, VASP's single points repeated 133 of r²SCAN+rVV10's barriers to 0.008 eV on average (1% of their mean size), and 159 reaction energies to 0.012 eV (1%). A finer k-mesh moved such values by under 0.01 eV on average (under 1%), and by 0.17 eV at most.", "Segregation energies can depend more on the k-mesh than that average, where the dopant gives a carrier. A dopant can also give its carrier to the surface's own states, and its energy then needn't have levelled off by the deep reference's layer.", "Energies are electronic ones, extrapolated to no smearing, with no zero-point, thermal or entropy terms and no spin–orbit coupling. They hold for this slab and coverage, and the slab's size wasn't varied for this case."], "values": [{"quantity": "segregation energy to the top atomic layer", "definition": "The neutral slab's energy with the Cd atom there, less that with it in the sixth atomic layer, so it's negative where the shallower site is favoured. There is one Cd atom to 277 Å² of the face, so neither state is the dilute bulk's. Where a layer has several such sites, the lowest counts.", "eV": {"r²SCAN+rVV10": -0.4, "HSE06-D3(BJ)": -0.42, "rev-vdW-DF2": -0.43, "RPBE": -0.5}, "agreement": "The slab's 3 methods with dispersion agree on the sign, and span 0.03 eV, or 7% of r²SCAN+rVV10's value. RPBE, without dispersion, has the same sign as r²SCAN+rVV10."}, {"quantity": "segregation energy to the second atomic layer (a fourfold site next to one cation)", "definition": "As for the value before, at this site.", "eV": {"r²SCAN+rVV10": -0.15, "HSE06-D3(BJ)": -0.18, "rev-vdW-DF2": -0.17, "RPBE": -0.24}, "agreement": "The slab's 3 methods with dispersion agree on the sign, and span 0.03 eV, or 20% of r²SCAN+rVV10's value. RPBE, without dispersion, has the same sign as r²SCAN+rVV10."}, {"quantity": "segregation energy to the second atomic layer (a fourfold site next to two cations)", "definition": "As for the value before, at this site.", "eV": {"r²SCAN+rVV10": -0.3, "HSE06-D3(BJ)": -0.34, "rev-vdW-DF2": -0.29, "RPBE": -0.33}, "agreement": "The slab's 3 methods with dispersion agree on the sign, and span 0.05 eV, or 17% of r²SCAN+rVV10's value. RPBE, without dispersion, has the same sign as r²SCAN+rVV10."}, {"quantity": "segregation energy to the second atomic layer (a threefold site next to one cation)", "definition": "As for the value before, at this site.", "eV": {"r²SCAN+rVV10": -0.54, "HSE06-D3(BJ)": -0.57, "rev-vdW-DF2": -0.52, "RPBE": -0.56}, "agreement": "The slab's 3 methods with dispersion agree on the sign, and span 0.05 eV, or 9% of r²SCAN+rVV10's value. RPBE, without dispersion, has the same sign as r²SCAN+rVV10."}, {"quantity": "segregation energy to the fourth atomic layer", "definition": "As for the value before, at this site.", "eV": {"r²SCAN+rVV10": -0.23, "HSE06-D3(BJ)": -0.26, "rev-vdW-DF2": -0.19, "RPBE": -0.21}, "agreement": "The slab's 3 methods with dispersion agree on the sign, and span 0.07 eV, or 30% of r²SCAN+rVV10's value. RPBE, without dispersion, has the same sign as r²SCAN+rVV10."}], "states": {"about": "All of these are r²SCAN+rVV10's, unless a key names another method. An atom's number is its place in the cell, and a bonded neighbour is any atom within about 1.3 times the sum of the covalent radii, which at a saddle can be a mere contact. Atoms' moments are Hirshfeld's. A slab's gap and edges are those of the whole thin slab at its k-points, surface states and underside included, so they aren't the material's own. Those points omit Γ, so they can overstate even the slab's gap, and serve only to compare states. The dipole is the whole cell's, and is positive where its positive end is on top.", "each": [{"state": "Cd in the top atomic layer", "formula": "CdIn₈₁P₈₂H₂₄", "forms_relaxed_by_dft": 1, "bonded_neighbours_Å": {"Cd2": "P3 2.53, In10 2.87, In11 2.87"}, "bader_charges_e": {"Cd2": 0.27}, "moments_muB": {"cell": 1.0, "In11": 0.2, "In10": 0.2, "Cd2": 0.11}, "gap_eV": {"r²SCAN+rVV10": 0.43, "HSE06-D3(BJ)": 0.64}, "band_edges_from_the_vacuum_eV": {"r²SCAN+rVV10": {"highest_filled": -4.59, "lowest_empty": -4.16}, "HSE06-D3(BJ)": {"highest_filled": -4.64, "lowest_empty": -4.0}}, "dipole_e_Å": 0.2, "positions_Å": "Cd2 8.39 7.66 21.40; P3 8.39 10.16 21.77; In10 6.18 6.25 20.24; In11 10.60 6.25 20.23"}, {"state": "Cd in the second atomic layer (a fourfold site next to one cation)", "formula": "CdIn₈₁P₈₂H₂₄", "forms_relaxed_by_dft": 1, "bonded_neighbours_Å": {"Cd14": "P3 2.54, P34 2.54, P30 2.56"}, "bader_charges_e": {"Cd14": 0.55}, "moments_muB": {"cell": 1.0, "In13": 0.41, "P29": 0.13, "P33": 0.13}, "gap_eV": {"r²SCAN+rVV10": 0.47, "HSE06-D3(BJ)": 0.72}, "band_edges_from_the_vacuum_eV": {"r²SCAN+rVV10": {"highest_filled": -4.7, "lowest_empty": -4.23}, "HSE06-D3(BJ)": {"highest_filled": -4.78, "lowest_empty": -4.05}}, "dipole_e_Å": 0.21, "positions_Å": "P3 8.58 9.97 21.82; Cd14 6.84 10.38 20.03; P30 6.24 8.30 18.65; P34 6.29 12.52 18.79"}, {"state": "Cd in the second atomic layer (a fourfold site next to two cations)", "formula": "CdIn₈₁P₈₂H₂₄", "forms_relaxed_by_dft": 1, "bonded_neighbours_Å": {"Cd10": "P26 2.54, P30 2.59, In9 2.82, In2 2.90"}, "bader_charges_e": {"Cd10": 0.34}, "moments_muB": {"cell": 1.0, "In2": 0.23, "Cd10": 0.17, "In11": 0.17}, "gap_eV": {"r²SCAN+rVV10": 0.54, "HSE06-D3(BJ)": 0.77}, "band_edges_from_the_vacuum_eV": {"r²SCAN+rVV10": {"highest_filled": -4.53, "lowest_empty": -3.98}, "HSE06-D3(BJ)": {"highest_filled": -4.56, "lowest_empty": -3.79}}, "dipole_e_Å": 0.28, "positions_Å": "In2 8.37 7.59 21.26; In9 3.26 6.24 20.00; Cd10 6.08 6.23 20.12; P26 6.34 4.14 18.70; P30 6.34 8.33 18.61"}, {"state": "Cd in the second atomic layer (a threefold site next to one cation)", "formula": "CdIn₈₁P₈₂H₂₄", "forms_relaxed_by_dft": 1, "bonded_neighbours_Å": {"Cd9": "P29 2.51, P25 2.51, In10 2.91"}, "bader_charges_e": {"Cd9": 0.44}, "moments_muB": {"cell": 1.0, "In10": 0.16, "In2": 0.14, "Cd9": 0.13, "In11": 0.13}, "gap_eV": {"r²SCAN+rVV10": 0.41, "HSE06-D3(BJ)": 0.61}, "band_edges_from_the_vacuum_eV": {"r²SCAN+rVV10": {"highest_filled": -4.58, "lowest_empty": -4.16}, "HSE06-D3(BJ)": {"highest_filled": -4.62, "lowest_empty": -4.01}}, "dipole_e_Å": 0.26, "positions_Å": "Cd9 3.00 6.24 19.77; In10 5.85 6.25 20.33; P25 2.22 4.02 18.91; P29 2.23 8.45 18.87"}, {"state": "Cd in the fourth atomic layer", "formula": "CdIn₈₁P₈₂H₂₄", "forms_relaxed_by_dft": 5, "bonded_neighbours_Å": {"Cd45": "P61 2.57, P57 2.57, P32 2.62, P29 2.62"}, "bader_charges_e": {"Cd45": 0.67}, "moments_muB": {"cell": 1.0, "In11": 0.16, "In10": 0.16, "In2": 0.15}, "gap_eV": {"r²SCAN+rVV10": 0.3, "HSE06-D3(BJ)": 0.55}, "band_edges_from_the_vacuum_eV": {"r²SCAN+rVV10": {"highest_filled": -4.61, "lowest_empty": -4.31}, "HSE06-D3(BJ)": {"highest_filled": -4.72, "lowest_empty": -4.17}}, "dipole_e_Å": 0.42, "positions_Å": "P29 2.22 8.41 18.90; P32 -2.08 8.40 18.91; Cd45 0.06 8.34 17.42; P57 0.07 6.24 15.93; P61 0.07 10.40 15.89"}, {"state": "Cd in the sixth atomic layer", "formula": "CdIn₈₁P₈₂H₂₄", "forms_relaxed_by_dft": 2, "bonded_neighbours_Å": {"Cd73": "P89 2.55, P93 2.55, P58 2.56, P57 2.57"}, "bader_charges_e": {"Cd73": 0.63}, "moments_muB": {"cell": 1.0, "In10": 0.16, "In2": 0.15, "In11": 0.14}, "gap_eV": {"r²SCAN+rVV10": 0.17, "HSE06-D3(BJ)": 0.44}, "band_edges_from_the_vacuum_eV": {"r²SCAN+rVV10": {"highest_filled": -4.51, "lowest_empty": -4.35}, "HSE06-D3(BJ)": {"highest_filled": -4.64, "lowest_empty": -4.2}}, "dipole_e_Å": 0.62, "positions_Å": "P57 0.06 6.23 15.95; P58 4.20 6.21 15.75; Cd73 2.07 6.25 14.34; P89 2.14 4.18 12.85; P93 2.11 8.31 12.84"}]}, "run_times": ["r²SCAN+rVV10 relaxation in our DFT code, with the learned potential PET-MAD choosing the steps, 11 runs (188 atoms): 960 to 4,490 s each on 32 vCPUs (AMD EPYC, Intel Xeon).", "r²SCAN+rVV10 single point in our DFT code, with a search for lower electronic states, 11 runs (188 atoms): 221 to 912 s each on 32 vCPUs (AMD EPYC, Intel Xeon).", "rev-vdW-DF2 single point in our DFT code, with a search for lower electronic states, 6 runs (188 atoms): 308 to 592 s each on 32 vCPUs (AMD EPYC, Intel Xeon).", "RPBE single point in our DFT code, with a search for lower electronic states, 6 runs (188 atoms): 238 to 572 s each on 32 vCPUs (AMD EPYC, Intel Xeon).", "HSE06-D3(BJ) single point in our DFT code, with a search for lower electronic states, 6 runs (188 atoms): 44 to 46 s each on one H100."]}